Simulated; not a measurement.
{"formula": "PdTiSe2", "space_group": "C2/m", "property": "Bader charges", "method": {"name": "r²SCAN+rVV10, with Bader's analysis of the density", "program": "our DFT code", "known_error": "In our tests on over 100 crystals, our DFT code's and VASP's mean charges of an element differed by 0.01 e in the median, and by about 0.3 e at most, in perchlorates, where our DFT code's match a calculation with all the electrons."}, "notes": ["Sites are numbered by element in the order of the structure's list, and are given only where an element's atoms differ by 0.05 e or more.", "A Bader charge is not an oxidation state: in a salt it's usually smaller, and in an alloy it also counts how the atoms share the space.", "Our own script averages the atoms' charges, and gives any maximum of the density on a bond between two like atoms of a non-metal or metalloid to those atoms."], "caution": "The crystal's structure or ground state is in some doubt; see the notes after the results.", "structure": {"cell": {"a": 15.15, "b": 3.512, "c": 6.545, "beta": 94.9}, "sites": [["Pd", "4i", 0.1923, 0, 0.0921], ["Ti", "4i", 0.3449, 0, 0.589], ["Se", "4i", 0.0538, 0, 0.259], ["Se", "4i", 0.1903, 0, 0.7033]], "relaxed_in": "r²SCAN+rVV10", "starting_structure": "a calculated one from the Alexandria database"}, "values": {"mean_charges_e": {"Pd": -0.09, "Ti": 1.62, "Se": -0.76}, "charges_of_unlike_sites_e": {"Se1": -0.68, "Se2": -0.85}, "mean_basin_volumes_Å3": {"Pd": 19.7, "Ti": 10.4, "Se": 28.4}}, "ground_state": {"method": "r²SCAN+rVV10", "program": "our DFT code", "energy_above_hull_meV_per_atom": 149, "magnetic_order": "none"}, "notes_on_the_results": {"notes": ["The remaining notes are on the crystal's structure and ground state.", "At its size, the gap in r²SCAN+rVV10 is typically 20 to 40% too narrow, by our tests, and can be under half the real one."]}, "run_times": {"this_property": ["Our DFT code, r²SCAN+rVV10 single point with Bader charges (8 atoms, 240 k-points): 47 s on 4 vCPUs (Intel Xeon)."]}}